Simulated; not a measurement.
{"formula": "Sc2Ge2O7", "space_group": "Fd-3m", "property": "electric field gradients and quadrupole couplings", "method": {"name": "r²SCAN", "program": "dft", "known_error": "In our tests on 74 crystals, 83 quadrupole couplings of various elements lay typically 10% from the measured ones, and within 25% four times in five, though small ones can be far off."}, "notes": ["The gradients are for atoms at rest. Vzz is the tensor's principal value of largest size. A coupling is the size of eQVzz/h, for the isotope's tabulated quadrupole moment Q (Stone, IAEA, INDC(NDS)-0833, 2021). A site's number counts its element's sites in the structure's order.", "The remaining notes are on the crystal's structure and ground state.", "The gap in r²SCAN is typically 20 to 30% too narrow, by our tests."], "structure": {"origin_choice": 2, "cell": {"a": 9.607}, "sites": [["Sc", "16c", 0, 0, 0], ["Ge", "16d", 0.5, 0.5, 0.5], ["O", "8a", 0.125, 0.125, 0.125], ["O", "48f", 0.4181, 0.125, 0.125]], "relaxed_in": "r²SCAN", "starting_structure": "a calculated one from the Materials Project"}, "values": {"sites": {"Sc": {"Vzz_1e21_V_per_m2": -4.8, "asymmetry": 0.0, "Vzz_axis": "along ⟨111⟩ (towards a neighbouring O)", "isotope": "45Sc", "quadrupole_coupling_size_MHz": 25.5, "highest_NQR_line_MHz": 5.47}, "Ge": {"Vzz_1e21_V_per_m2": 2.93, "asymmetry": 0.0, "isotope": "73Ge", "quadrupole_coupling_size_MHz": 13.9, "highest_NQR_line_MHz": 2.32}, "O1": {"Vzz_1e21_V_per_m2": 0.0}, "O2": {"Vzz_1e21_V_per_m2": -5.95, "asymmetry": 0.59, "isotope": "17O", "quadrupole_coupling_size_MHz": 3.68, "highest_NQR_line_MHz": 1.04}}}, "ground_state": {"method": "r²SCAN", "program": "dft", "energy_above_hull_meV_per_atom": 0, "magnetic_order": "none"}, "notes_on_the_results": {"notes": ["Among the atoms of Sc, Vzz lies along 4 different directions."]}, "run_times": {"this_property": ["r²SCAN single point with electric field gradients (22 atoms, 6×6×6 k-mesh): 8 s on 4 vCPUs (AMD EPYC)."]}}